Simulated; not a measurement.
{"formula": "Fe14ZnAl", "space_group": "P4/mmm", "property": "Bader charges", "method": {"name": "r²SCAN, with Bader's analysis of the density", "program": "our DFT code", "known_error": "In our tests on over 100 crystals, our DFT code's and VASP's mean charges of an element differed by 0.01 e in the median, and by about 0.3 e at most, in perchlorates, where our DFT code's match a calculation with all the electrons."}, "notes": ["Sites are numbered by element in the order of the structure's list, and are given only where an element's atoms differ by 0.05 e or more.", "A Bader charge is not an oxidation state: in a salt it's usually smaller, and in an alloy it also counts how the atoms share the space.", "Our own script averages the atoms' charges, and gives any maximum of the density on a bond between two like atoms of a non-metal or metalloid to those atoms.", "Electrons between the atoms, as in an electride, count as an atom's unless the density has a maximum there.", "The remaining notes are on the crystal's structure and ground state.", "r²SCAN puts the magnetic metals Cr, Fe and Co too low in energy beside many of their compounds, so one that has been made can seem unstable, most of all where that element is among its competing phases.", "r²SCAN can give a metal moments that are too large, or that the real one lacks, and can choose the wrong order."], "values": {"mean_charges_e": {"Fe": -0.09, "Zn": -0.1, "Al": 1.31}, "charges_of_unlike_sites_e": {"Fe1": -0.06, "Fe2": -0.08, "Fe3": -0.06, "Fe4": 0.04, "Fe5": -0.13}, "mean_basin_volumes_Å3": {"Fe": 12.2, "Zn": 12.1, "Al": 7.9}}, "structure": {"cell": {"a": 5.766, "c": 5.726}, "sites": [["Fe", "1a", 0, 0, 0], ["Fe", "1c", 0.5, 0.5, 0], ["Fe", "2e", 0, 0.5, 0.5], ["Fe", "2f", 0, 0.5, 0], ["Fe", "8r", 0.249, 0.249, 0.244], ["Zn", "1b", 0, 0, 0.5], ["Al", "1d", 0.5, 0.5, 0.5]], "relaxed_in": "r²SCAN", "starting_structure": "a calculated one from the Alexandria database"}, "ground_state": {"method": "r²SCAN", "program": "our DFT code", "energy_above_hull_meV_per_atom": 13, "magnetic_order": "ferromagnetic"}, "run_times": {"this_property": ["Our DFT code, r²SCAN single point with Bader charges (16 atoms, 1,024 k-points, spin-polarised): 95 s on 16 vCPUs (AMD EPYC)."]}}